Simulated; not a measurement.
{"formula": "Ag3PSe4", "space_group": "P-43n", "property": "piezoelectric response", "method": {"name": "r²SCAN, from the Berry phases and stresses of strained cells, the Born charges and the vibrations at Γ, at 0 K", "program": "dft", "known_error": "In our tests of r²SCAN on three crystals like wurtzite, d₃₃ was 2 to 20% from the measured one, and a soft crystal's coefficients, or those whose electrons' and atoms' parts largely cancel, can be much further off."}, "notes": ["The remaining notes are on the crystal's structure and ground state.", "r²SCAN puts Cu's and Ag's filled d levels too high, so such a compound's gap is typically 0.6 to 1.1 eV too narrow, and can close."], "values": {"largest_longitudinal_e_C_per_m2": null, "largest_longitudinal_d_pC_per_N": null, "largest_shear_d_pC_per_N": null, "size_of_hydrostatic_d_pC_per_N": null, "largest_longitudinal_g_mV_m_per_N": null, "largest_thickness_coupling_k2_percent": null, "largest_shear_thickness_coupling_k2_percent": null, "largest_clamped_film_e31f_C_per_m2": null, "largest_harvesting_figure_GPa": null, "e_C_per_m2": null, "d_pC_per_N": null}, "structure": {"cell": {"a": 7.259}, "sites": [["Ag", "6c", 0.25, 0.5, 0], ["P", "2a", 0, 0, 0], ["Se", "8e", 0.1773, 0.1773, 0.1773]], "relaxed_in": "r²SCAN", "starting_structure": "a calculated one from the Open Quantum Materials Database"}, "ground_state": {"method": "r²SCAN", "program": "dft", "energy_above_hull_meV_per_atom": 31, "magnetic_order": "none"}, "notes_on_the_results": {"notes": ["No reliable coefficients were found. The lowest vibration at Γ has a frequency of 19i cm⁻¹, which is within its error of zero, so the calculation can't tell whether the crystal would distort. That vibration's kinetic energy is 100% Ag.", "The remaining notes are on the crystal's structure and ground state.", "Another structure of this formula, one from the Materials Project in space group Pmn2_1, lies 28 meV per atom below the crystal."]}, "run_times": {"this_property": ["r²SCAN DFPT Γ-point phonons, permittivity and Born charges with their ground state (16 atoms, 5×5×5 k-mesh, further k-points of its own for the field's response): 4.0 min on 16 vCPUs (AMD EPYC)."]}}